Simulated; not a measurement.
{"formula": "Mg2CrO2(BO3)", "space_group": "Pbam", "property": "Bader charges", "method": {"name": "r²SCAN+U (U = 1 eV on Cr), with Bader's analysis of the density", "program": "our DFT code", "known_error": "In our tests on over 100 crystals, our DFT code's and VASP's mean charges of an element differed by 0.01 e in the median, and by about 0.3 e at most, in perchlorates, where our DFT code's match a calculation with all the electrons."}, "notes": ["Sites are numbered by element in the order of the structure's list, and are given only where an element's atoms differ by 0.05 e or more.", "A Bader charge is not an oxidation state: in a salt it's usually smaller, and in an alloy it also counts how the atoms share the space.", "Our own script averages the atoms' charges, and gives any maximum of the density on a bond between two like atoms of a non-metal or metalloid to those atoms.", "The remaining notes are on the crystal's structure and ground state.", "In our tests on oxides, the gap in r²SCAN with a U missed measured ones by 0.5 eV on average, and was about as often too wide as too narrow.", "r²SCAN+U can choose the wrong magnetic order, or give one to a crystal that really has none."], "values": {"mean_charges_e": {"Mg": 1.76, "Cr": 1.86, "B": 2.41, "O": -1.56}, "charges_of_unlike_sites_e": {"O1": -1.42, "O2": -1.49, "O3": -1.69, "O4": -1.6, "O5": -1.59}, "mean_basin_volumes_Å3": {"Mg": 4.5, "Cr": 7.8, "B": 1.5, "O": 13.1}}, "structure": {"cell": {"a": 9.244, "b": 12.16, "c": 2.989}, "sites": [["Mg", "2a", 0, 0, 0], ["Mg", "2d", 0, 0.5, 0.5], ["Mg", "4g", -0.0001, 0.2809, 0], ["Cr", "4h", 0.2407, 0.887, 0.5], ["B", "4h", 0.2299, 0.1401, 0.5], ["O", "4g", 0.1086, 0.8573, 0], ["O", "4g", 0.1194, 0.4237, 0], ["O", "4h", 0.1224, 0.6418, 0.5], ["O", "4h", 0.1517, 0.0423, 0.5], ["O", "4h", 0.1537, 0.2383, 0.5]], "relaxed_in": "r²SCAN+U (U = 1 eV on Cr)", "starting_structure": "a guess, made by putting other elements into another crystal's structure, and relaxing or resizing it with learned potentials"}, "ground_state": {"method": "r²SCAN+U", "program": "our DFT code", "energy_above_hull_meV_per_atom": 0, "magnetic_order": "antiferromagnetic"}, "run_times": {"this_property": ["Our DFT code, r²SCAN+U single point with Bader charges (72 atoms, 60 k-points, spin-polarised): 1.8 min on 16 vCPUs (AMD EPYC)."]}}